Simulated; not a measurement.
{"formula": "NaF", "space_group": "Fm-3m", "property": "the elastic constants, and the bulk, shear and Young's moduli", "method": {"name": "small strains, starting from the crystal as relaxed in revPBE+D3", "program": "our DFT code", "run_in": "revPBE+D3", "as_run": ["Our DFT code strained the relaxed crystal, in revPBE+D3."], "in_general": "The cell is strained slightly along each independent direction, its atoms are relaxed, and the elastic constants are read from the stresses, in the ground state's own method and magnetic order. The moduli are Hill's means for a dense polycrystal at 0 K. They say how a perfect crystal gives at first, and nothing of when it yields or breaks. Our DFT code, VASP or ABINIT gives the forces and stresses, and our own scripts fit the constants to them. Outside our DFT code they also relax the atoms, and they correct VASP's stress for its cutoff."}, "notes": ["Our DFT code strained the relaxed crystal, in revPBE+D3."], "structure": {"cell": {"a": 4.658}, "sites": [["Na", "4a", 0, 0, 0], ["F", "4b", 0.5, 0.5, 0.5]], "relaxed_in": "revPBE+D3", "starting_structure": "a measured one from the Crystallography Open Database"}, "values": {"bulk_modulus_in_GPa": 46, "shear_modulus_in_GPa": 31, "Young's_modulus_in_GPa": 77}, "notes_on_the_results": {"notes": ["Elastic constants in GPa (atoms relaxed under strains of about 1%): C₁₁ = 104, C₁₂ = 17.3, C₄₄ = 25.3.", "A polycrystal, by Hill's mean: bulk modulus 46.3 GPa, shear modulus 31.4 GPa, Young's modulus 76.9 GPa, Poisson's ratio 0.22."]}, "run_times": {"this_calculation": ["Our DFT code, revPBE+D3 relaxation in a fixed cell for the elastic constants, 2 runs (2 atoms, 9×9×9 k-mesh, 1 step): 1 s each on 4 vCPUs (Intel Xeon)."]}}